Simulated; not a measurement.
{"formula": "Ba2InZrSe5", "space_group": "Cmc2_1", "property": "magnetic ground state among collinear orders", "method": {"name": "r²SCAN+rVV10", "program": "dft", "known_error": "On metals with no moment on V to Ni or in an f shell in our tests, it told rightly whether a magnet has a net moment or is an antiferromagnet in 4 of 7, gave moments to 7 of 18 that have no magnetic order, and made weak magnets' moments several times too large. Its competing phases and elements may have used any of our builds. Put on one zero, their energies agreed within 0.13 meV per atom in nine of ten, but about one magnetic run in fifty ended in another state."}, "notes": ["The moments are spins alone, and a site's is that within a sphere whose radius is about 0.4 of its atom's shortest bond.", "r²SCAN+rVV10 can give a metal moments that are too large, or that the real one lacks, and can choose the wrong order."], "caution": "Some of these results are doubtful; see the notes after them.", "values": {"magnetic_order": "antiferromagnetic", "kind_of_order_is_decided_in_this_method": true, "net_moment_μB_per_formula_unit": 0.0, "site_moments_μB": {"Zr": [0.36, -0.36]}, "list_of_orders": [{"order": "the ground state's order (spins opposed in all of the Zr–Zr pairs at 4.22 Å, half at 7.07 Å and half at 9.50 Å)", "energy_meV_per_magnetic_atom": -20}, {"order": "spins opposed in none of the Zr–Zr pairs at 4.22 Å, all at 7.07 Å and all at 9.50 Å", "energy_meV_per_magnetic_atom": -4.8}, {"order": "spins opposed in none of the Zr–Zr pairs at 4.22 Å, all at 7.07 Å and none at 9.50 Å", "energy_meV_per_magnetic_atom": -2.5}, {"order": "spins opposed in none of the Zr–Zr pairs at 4.22 Å, half at 7.07 Å and none at 9.50 Å (0.5 μB on Zr)", "energy_meV_per_magnetic_atom": -0.8}, {"order": "parallel spins (0.5 μB on Zr)", "energy_meV_per_magnetic_atom": 0}]}, "structure": {"cell": {"a": 4.243, "b": 18.509, "c": 13.175}, "sites": [["Ba", "4a", 0, 0.1178, 0], ["Ba", "4a", 0, 0.1388, 0.3823], ["In", "4a", 0, 0.4507, 0.2464], ["Zr", "4a", 0, 0.2133, 0.6711], ["Se", "4a", 0, 0.0541, 0.6324], ["Se", "4a", 0, 0.2898, 0.039], ["Se", "4a", 0, 0.3121, 0.3142], ["Se", "4a", 0, 0.3536, 0.6861], ["Se", "4a", 0, 0.4929, 0.9206]], "relaxed_in": "r²SCAN+rVV10", "starting_structure": "a calculated one from the Alexandria database"}, "ground_state": {"method": "r²SCAN+rVV10", "program": "dft", "energy_above_hull_meV_per_atom": 77}, "notes_on_the_results": {"notes": ["By their coarse meshes of k-points, the list's energies can be several meV off.", "Spins are opposed in all of the Zr–Zr pairs at 4.24 Å. The spins form (110) layers 1.8 to 2.4 Å apart, two up and two down.", "This is the lowest state found from eight collinear starts. The list's distances and energies, per Zr, are from rougher runs with fewer k-points, on the structure relaxed from parallel spins. With the two compared states relaxed and with the full k-points, this state lies 27 meV per Zr below parallel spins. The list leaves out further states, from −0.7 up."]}}